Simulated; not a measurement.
{"formula": "Sn2GeF6", "space_group": "P-1", "property": "effective masses", "method": {"name": "r²SCAN without spin–orbit coupling or phonons, as the bare bands' conductivity masses, averaged over each edge's carriers at 300 K", "program": "The DFT code and BoltzTraP2 26.3.1", "known_error": "In our tests against HSE06 with spin–orbit coupling, r²SCAN's mean masses were 8% off for the electrons of 12 semiconductors and 13% off for the holes of nine, which were mostly too light."}, "notes": ["A carrier's mass is the harmonic mean over directions.", "The distance to the next band is the least at one k-point, among the states within 0.1 eV of the edge.", "Coordinates of k are in the reciprocal axes of the conventional cell.", "The remaining notes are on the crystal's structure and ground state.", "The gap of a halide in r²SCAN is typically 25 to 35% too narrow, by our tests."], "structure": {"cell": {"a": 6.992, "b": 7.176, "c": 7.226, "alpha": 86.64, "beta": 85.49, "gamma": 62.11}, "sites": [["Sn", "2i", 0.0809, 0.0355, 0.2592], ["Sn", "2i", 0.4148, 0.3654, 0.2692], ["Ge", "2i", 0.2606, 0.2751, 0.8008], ["F", "2i", 0.1266, 0.3499, 0.2736], ["F", "2i", 0.1751, 1.0119, 0.5245], ["F", "2i", 0.2286, 0.6901, 0.2856], ["F", "2i", 0.3252, 0.442, 0.9493], ["F", "2i", 0.3317, 0.3984, 0.5909], ["F", "2i", 0.4404, 0.9372, 0.1949]], "relaxed_in": "r²SCAN", "starting_structure": "a calculated one from the Alexandria database"}, "values": {"electron_mass_mₑ": 0.91, "electron_masses_by_direction_mₑ": {"at 20° from the normal to the bc plane": 0.43, "at 10° from [111]": 1.5, "at 6° from [01−1]": 2.9}, "electron_density_of_states_mass_mₑ": 1.4, "effective_density_of_conduction_states_at_300_K_per_cm3": 4.1e+19, "conduction_bottom_at": "zone-boundary point k = (0.5, 0.5, 0)", "distance_to_the_next_conduction_band_eV": 0.43, "hole_mass_mₑ": 2.1, "hole_masses_by_direction_mₑ": {"at 18° from [1−1−1]": 1.2, "at 18° from [1−11]": 1.9, "at 3° from [110]": 7.9}, "hole_density_of_states_mass_mₑ": 3.5, "effective_density_of_valence_states_at_300_K_per_cm3": 1.6e+20, "valence_top_at": "near k = (0.23, 0.24, −0.04)", "distance_to_the_next_valence_band_eV": 0.29}, "ground_state": {"method": "r²SCAN", "program": "dft", "energy_above_hull_meV_per_atom": 34, "magnetic_order": "none"}, "run_times": {"this_property": ["r²SCAN single point with band energies, 5 runs (18 atoms, 36 k-points): from 12 s (bands at 91 k-points) to 20 s (bands at 320 k-points) on 16 vCPUs (AMD EPYC), summing to 82 s.", "r²SCAN single point with band energies (18 atoms, 36 k-points, bands at 1 k-point): 12 s on 4 vCPUs (AMD EPYC).", "BoltzTraP2, band interpolation and Boltzmann transport (18 atoms, 4 bands, 585 irreducible k-points): 8 s on 4 vCPUs (AMD EPYC).", "Together these used 23 vCPU-minutes."]}}